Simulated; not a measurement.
{"formula": "TeSe4", "space_group": "Cc", "property": "Bader charges", "method": {"name": "r²SCAN+rVV10, with Bader's analysis of the density", "program": "our DFT code", "known_error": "In our tests on over 100 crystals, our DFT code's and VASP's mean charges of an element differed by 0.01 e in the median, and by about 0.3 e at most, in perchlorates, where our DFT code's match a calculation with all the electrons."}, "notes": ["Sites are numbered by element in the order of the structure's list, and are given only where an element's atoms differ by 0.05 e or more.", "A Bader charge is not an oxidation state: in a salt it's usually smaller, and in an alloy it also counts how the atoms share the space.", "Our own script averages the atoms' charges, and gives any maximum of the density on a bond between two like atoms of a non-metal or metalloid to those atoms.", "The values leave out spin–orbit coupling.", "The remaining notes are on the crystal's structure and ground state.", "Without spin–orbit coupling, a narrow gap in r²SCAN+rVV10 of a compound of Sb, Te, Hg or Tl can be too wide as well as too narrow."], "structure": {"cell": {"a": 14.878, "b": 4.822, "c": 10.174, "beta": 118.16}, "sites": [["Te", "4a", 0, 0.2116, 0], ["Se", "4a", 0.0762, 0.4433, 0.7494], ["Se", "4a", 0.1505, 0.1501, 0.6499], ["Se", "4a", 0.3561, 0.4734, 0.5494], ["Se", "4a", 0.3942, 0.305, 0.7836]], "relaxed_in": "r²SCAN+rVV10", "starting_structure": "a calculated one from the Alexandria database"}, "values": {"mean_charges_e": {"Te": 0.7, "Se": -0.17}, "charges_of_unlike_sites_e": {"Se1": -0.2, "Se2": -0.14, "Se3": -0.1, "Se4": -0.25}, "mean_basin_volumes_Å3": {"Te": 27.7, "Se": 32.7}}, "ground_state": {"method": "r²SCAN+rVV10", "program": "our DFT code", "energy_above_hull_meV_per_atom": 117, "magnetic_order": "none"}, "run_times": {"this_property": ["Our DFT code, r²SCAN+rVV10 single point with Bader charges (10 atoms, 120 k-points): 17 s on 16 vCPUs (AMD EPYC)."]}}